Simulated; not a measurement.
{"formula": "C14H17N3O5", "space_group": "P-1", "property": "band gap", "method": {"name": "HSE06, without phonons or spin–orbit coupling, but for the values that name the coupling", "program": "dft", "known_error": ""}, "notes": ["Coordinates of k are in the reciprocal axes of the conventional cell."], "values": {"band_gap_eV": 3.85, "gap_type": "indirect, but nearly direct", "valence_top_at": "zone-boundary point k = (0, 0.5, 0)", "conduction_bottom_at": "zone-boundary point k = (0.5, 0, −0.5)", "least_direct_gap_eV": 3.87, "least_direct_gap_at": "zone-boundary point k = (0.5, 0, 0)", "band_gap_with_spin_orbit_eV": 3.85}, "structure": {"cell": {"a": 6.943, "b": 9.333, "c": 10.604, "alpha": 93.57, "beta": 96.92, "gamma": 94.25}, "sites": [["C", "2i", 0.0428, 0.231, 0.4308], ["C", "2i", 0.0468, 0.7995, 0.9943], ["C", "2i", 0.0456, 0.9924, 0.6947], ["C", "2i", 0.0888, 0.0925, 0.3889], ["C", "2i", 0.0812, 0.2795, 0.101], ["C", "2i", 0.1315, 0.5458, 0.8842], ["C", "2i", 0.1659, 0.4035, 0.8222], ["C", "2i", 0.1324, 0.7228, 0.6141], ["C", "2i", 0.224, 0.7469, 0.0339], ["C", "2i", 0.2262, 0.9423, 0.7389], ["C", "2i", 0.2817, 0.0398, 0.4326], ["C", "2i", 0.2682, 0.6166, 0.9786], ["C", "2i", 0.2773, 0.2269, 0.1458], ["C", "2i", 0.4519, 0.6261, 0.3902], ["H", "2i", 0.0179, 0.1008, 0.7261], ["H", "2i", 0.0064, 0.8997, 0.0362], ["H", "2i", 0.075, 0.5882, 0.2961], ["H", "2i", 0.144, 0.3008, 0.4969], ["H", "2i", 0.1771, 0.6181, 0.5857], ["H", "2i", 0.2723, 0.9225, 0.431], ["H", "2i", 0.3383, 0.0855, 0.5282], ["H", "2i", 0.2969, 0.4509, 0.3141], ["H", "2i", 0.3255, 0.8061, 0.1079], ["H", "2i", 0.3323, 0.1191, 0.8519], ["H", "2i", 0.3861, 0.0729, 0.3684], ["H", "2i", 0.4041, 0.5722, 0.0088], ["H", "2i", 0.3968, 0.7674, 0.7294], ["H", "2i", 0.4637, 0.6858, 0.4831], ["H", "2i", 0.4207, 0.4359, 0.6113], ["H", "2i", 0.4843, 0.9738, 0.8565], ["H", "2i", 0.4541, 0.7022, 0.3156], ["O", "2i", 0.0376, 0.3513, 0.7246], ["O", "2i", 0.278, 0.5329, 0.3736], ["O", "2i", 0.3039, 0.3368, 0.859], ["O", "2i", 0.3148, 0.1102, 0.0938], ["O", "2i", 0.388, 0.3039, 0.2322], ["N", "2i", 0.0381, 0.4034, 0.1552], ["N", "2i", 0.2628, 0.8072, 0.6974], ["N", "2i", 0.3636, 0.0214, 0.8164]], "relaxed_in": "r²SCAN+rVV10", "starting_structure": "a measured one from the Crystallography Open Database"}, "ground_state": {"method": "r²SCAN+rVV10", "program": "dft", "energy_above_hull_meV_per_atom": 168, "band_gap_eV": 2.99, "magnetic_order": "none"}, "notes_on_the_results": {"notes": ["Spin–orbit coupling doesn't change the gap in r²SCAN on this structure, and so is taken not to change HSE06's.", "The remaining notes are on the crystal's structure and ground state.", "Its volume ends 10% smaller than in the measured structure from which it began. The calculation leaves out thermal and zero-point expansion."]}, "run_times": {"this_property": ["HSE06 single point with band energies (78 atoms, 18 k-points, bands at 7 k-points): 69 s on 32 vCPUs (Intel Xeon).", "r²SCAN single point, 2 runs (78 atoms): 12 s (18 k-points) and 41 s (60 k-points) on 16 vCPUs (Intel Xeon).", "r²SCAN single point with band energies, 3 runs (78 atoms, 18 k-points): from 25 s (bands at 15 k-points) to 52 s (bands at 69 k-points) on 16 vCPUs (Intel Xeon), summing to 2.0 min.", "r²SCAN+SOC single point with band energies (78 atoms, 18 k-points, with a search for the band edges over many further k-points): 39 s on 16 vCPUs (Intel Xeon).", "Together these used 94 vCPU-minutes.", "Of these, the runs added for a study of the band edges with spin–orbit coupling (methods run: r²SCAN, r²SCAN+SOC) used 57 vCPU-minutes.", "A calculation may also rest on runs that weren't added for it."]}}